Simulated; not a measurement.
{"material": "amorphous SiO₂/largely crystalline HfO₂ with an oxide layer of 50% Ce and 50% Gd", "family": "dipole layers between amorphous silica and largely crystalline hafnia", "design": {"dopant": "Ce", "codopant": "Gd", "share": 50}, "added_cations_1e14_per_cm2": {"Ce": 3.63, "Gd": 3.63}, "method": "Learned potentials made this structure. NEP89 quenched the two films, and PET-MAD relaxed them, and then, with every mass set to 25 u, melted the middle of the stack at 5000 K, held it at 3200 K for 4.5 ps, cooled it to 1400 K in 9 ps and then to 100 K, and relaxed it. r²SCAN in VASP at 420 eV (PAW, Γ point, dipole correction) then relaxed it for up to 12 steps, towards 0.12 eV/Å. Atoms tagged 0 stayed where the potentials put them, and those tagged 2 moved as one body. A threshold shift is the vacuum step of a blank, which is the same stack with a layer of HfO₂, less this stack's. The learned potential is poor for open 4f shells, so it melted Y in place of Gd, and only the DFT relaxation tells the two apart. There Gd is trivalent, with its 4f electrons held in the core, so their levels are left out of the gap. Our DFT code has no PAW file of Eu, Gd or Yb with 4f in the core, so VASP calculated these cells. The undoped ones are our DFT code's.", "check_against_measurements": "This method missed its check: for six elements, differences between mean shifts were 0.32 V off, where 0.25 was allowed and predicting no change gives 0.44. That supports a large change's direction, and not its size. The other quantities are unchecked. No measured shift was compared for Ce. Measured with Gd alone, in other stacks: about −0.35 V from a cap of unknown dose, though +0.11 V without the gate's silicon overlayer (Caraveo-Frescas et al., Applied Physics Letters, 2012).", "limits": "There is no silicon channel, gate metal or fixed charge, and the layer was put at the interface by hand. The potentials have no explicit long-range electrostatics. PET-MAD's energies favour large dipoles more than r²SCAN's do, so it probably exaggerates differences between layers. The slab's free faces can set its gap. The melt's height is fixed by an assumed volume for each oxide, which the added thickness mostly repeats.", "note": "This is one small glass. Its step scatters from glass to glass by 0.6 to 1.2 V, depending on the layer, so only the mean of many is a prediction. A state's shares are of its weight inside VASP's PAW spheres, and another division would give other shares.", "zero_of_the_shifts": "The blank only adds HfO₂ to HfO₂, which should shift nothing, yet its vacuum step lies 0.26 ± 0.05 V from that of the stack with no layer, for an unknown cause. So the zero of these shifts is unsure by about that much, and those from the blank were mostly more negative than the measured ones.", "threshold_shift_of_all_cells_V": {"mean": -0.372, "standard_error": 0.061, "cells": 125, "mean_from_the_stack_with_no_layer": -0.116}, "r2SCAN": {"vacuum_step_hafnia_less_silica_eV": -0.844, "slab_gap_eV": 0.688, "highest_filled_state_shares": {"O": 0.9, "Si": 0.0, "Hf": 0.06, "Ce": 0.01, "Gd": 0.02}, "lowest_empty_state_shares": {"O": 0.01, "Si": 0.0, "Hf": 0.0, "Ce": 0.99, "Gd": 0.0}, "threshold_shift_V": -0.858, "largest_force_left_eV_per_angstrom": 0.155, "dopants": {"Ce": {"effective_coordination_number": 4.69, "oxygen_bond_angstrom": 2.204, "share_of_its_oxygens_on_Si": 0.56, "share_of_its_oxygens_on_Hf": 0.44}, "Gd": {"effective_coordination_number": 5.75, "oxygen_bond_angstrom": 2.324, "share_of_its_oxygens_on_Si": 0.3, "share_of_its_oxygens_on_Hf": 0.8}}, "Si_O_Si_bridges": 40, "oxygens_on_one_Si": 16, "O_O_bonds": 0}, "structure_from_the_learned_potentials": {"cell_angstrom": [10.5, 10.5, 29.0], "elements": "O O O O O Si Si Si Si O Si Si O O O O O O O O Si Si O O Si Si O O O O Si O O Si Si O O Si O O Si Si Si Si O Si O O O O O O Si Si O O O Si O O O O O Si O O O O O Si O O Hf O Hf Hf Hf Hf O O O O O O O O O O O Hf O O O O O O O O O O O O O O Hf Hf Hf O O O O O Hf Hf Hf O O O O O Hf Hf Hf Hf Hf Hf O Hf O Hf Hf O O O O O Hf Hf O O Hf O O O O Ce Ce O O Gd O O O Ce O O Gd O O Gd Gd O O Ce O O", "tags": "0110100111100100111001010110001111000011111110111000011100000000001110012211112111212112212221211212122112122121212112121221222211221111212221121111111111111111111111", "positions_angstrom": [[1.5, 6.109, 8.465], [2.242, 2.657, 12.288], [4.033, 9.491, 10.642], [9.453, 1.032, 5.138], [9.64, 9.297, 11.534], [4.208, 8.184, 6.143], [9.647, 2.476, 5.933], [7.697, 4.666, 16.35], [0.696, 8.934, 11.048], [3.737, 8.977, 14.906], [7.162, 4.125, 9.422], [3.072, 6.487, 8.332], [7.533, 4.379, 7.834], [9.538, 4.749, 12.417], [8.498, 3.562, 5.52], [2.8, 2.696, 7.457], [2.385, 1.953, 9.729], [0.802, 3.982, 10.549], [6.054, 5.221, 10.004], [9.347, 2.106, 7.496], [7.524, 4.675, 6.248], [9.886, 4.762, 10.822], [7.769, 8.031, 7.577], [3.486, 4.276, 10.554], [6.704, 9.218, 7.607], [0.215, 6.982, 8.835], [5.881, 7.987, 13.927], [3.265, 4.152, 5.373], [8.193, 6.123, 5.863], [9.105, 8.671, 5.337], [2.233, 3.223, 10.737], [4.62, 2.107, 11.709], [9.149, 0.667, 9.647], [6.202, 1.953, 11.373], [9.963, 10.041, 5.649], [0.976, 9.902, 5.13], [5.645, 8.907, 6.422], [2.952, 1.328, 8.322], [6.23, 0.414, 10.803], [3.086, 0.134, 12.832], [4.528, 5.527, 10.57], [5.221, 8.512, 15.366], [9.919, 0.37, 11.04], [3.482, 1.691, 12.774], [9.912, 6.188, 10.003], [2.338, 2.895, 5.9], [6.97, 2.35, 12.763], [3.764, 6.701, 9.761], [1.6, 5.236, 18.243], [3.351, 7.867, 7.496], [0.69, 3.065, 5.768], [9.98, 10.101, 7.272], [4.397, 5.188, 6.011], [5.13, 10.275, 9.76], [5.917, 9.1, 8.991], [4.761, 6.286, 11.992], [5.934, 4.643, 5.808], [2.359, 10.478, 5.745], [3.961, 5.355, 7.579], [3.424, 9.337, 5.323], [2.252, 0.192, 7.377], [2.692, 1.472, 5.15], [4.458, 0.77, 8.585], [8.807, 7.499, 6.47], [10.143, 7.243, 7.333], [4.354, 6.725, 5.396], [0.704, 8.332, 9.544], [8.6, 4.073, 10.133], [6.506, 2.75, 9.971], [9.003, 0.622, 8.053], [7.481, 0.161, 7.623], [6.126, 9.746, 15.976], [4.068, 5.073, 23.441], [5.218, 3.322, 23.866], [8.404, 8.769, 19.757], [2.929, 1.711, 16.015], [0.384, 7.007, 18.507], [8.615, 1.693, 19.499], [10.468, 3.331, 23.87], [2.017, 10.324, 20.164], [7.032, 3.338, 20.107], [1.611, 3.369, 20.261], [2.776, 3.329, 23.817], [2.509, 6.537, 15.238], [5.538, 5.073, 22.052], [9.898, 1.504, 17.792], [9.37, 6.732, 19.848], [5.537, 8.574, 22.05], [10.464, 10.33, 23.865], [5.874, 10.314, 18.249], [8.022, 10.329, 23.815], [8.064, 8.578, 21.858], [5.539, 1.576, 22.047], [6.79, 10.105, 20.103], [2.773, 10.326, 23.812], [7.1, 8.427, 18.12], [4.094, 3.41, 19.844], [2.817, 1.581, 21.857], [8.547, 1.3, 14.975], [2.815, 8.58, 21.853], [9.978, 9.18, 15.443], [5.215, 10.325, 23.862], [5.212, 6.823, 23.865], [7.209, 1.392, 18.094], [5.543, 6.958, 18.512], [1.403, 10.331, 22.339], [2.813, 1.713, 19.767], [8.066, 5.077, 21.86], [10.464, 6.827, 23.866], [7.385, 5.342, 17.852], [8.021, 6.832, 23.816], [6.777, 6.672, 20.15], [6.656, 3.325, 22.34], [10.184, 0.593, 16.057], [1.406, 3.332, 22.342], [4.093, 6.767, 19.918], [5.178, 7.208, 16.38], [8.068, 1.58, 21.859], [9.472, 3.647, 19.187], [8.025, 3.329, 23.817], [2.971, 5.031, 19.739], [4.066, 8.574, 23.438], [9.316, 8.578, 23.443], [8.184, 5.097, 19.796], [6.652, 6.825, 22.341], [9.319, 5.077, 23.444], [2.772, 6.83, 23.808], [4.071, 1.575, 23.441], [1.612, 6.92, 20.247], [3.796, 5.361, 15.94], [6.654, 10.326, 22.34], [0.287, 8.58, 22.053], [4.598, 0.982, 19.238], [9.368, 10.476, 20.042], [0.554, 2.25, 15.212], [2.142, 2.062, 17.897], [9.32, 1.58, 23.444], [2.895, 8.525, 19.718], [0.289, 1.584, 22.054], [2.817, 5.075, 21.855], [1.401, 6.829, 22.337], [1.933, 8.206, 17.963], [1.701, 0.103, 16.023], [0.287, 5.079, 22.051], [2.703, 3.714, 16.021], [3.701, 8.638, 12.501], [0.467, 3.574, 17.409], [4.494, 5.187, 17.938], [6.54, 3.53, 16.172], [6.289, 1.572, 15.077], [1.012, 0.034, 10.802], [1.639, 8.15, 12.089], [4.786, 1.429, 16.758], [9.466, 2.856, 13.711], [4.087, 1.957, 14.27], [7.624, 5.938, 15.302], [1.629, 8.396, 15.779], [4.541, 8.792, 18.555], [9.683, 8.642, 18.162], [8.586, 7.857, 16.395], [5.589, 3.028, 18.351], [9.13, 3.965, 16.087], [10.248, 6.516, 16.71], [6.422, 5.89, 13.385], [5.024, 4.979, 14.39], [9.705, 1.543, 12.106]]}, "structure_after_r2SCAN": {"cell_angstrom": [10.5, 10.5, 29.0], "elements": "O O O O O Si Si Si Si O Si Si O O O O O O O O Si Si O O Si Si O O O O Si O O Si Si O O Si O O Si Si Si Si O Si O O O O O O Si Si O O O Si O O O O O Si O O O O O Si O O Hf O Hf Hf Hf Hf O O O O O O O O O O O Hf O O O O O O O O O O O O O O Hf Hf Hf O O O O O Hf Hf Hf O O O O O Hf Hf Hf Hf Hf Hf O Hf O Hf Hf O O O O O Hf Hf O O Hf O O O O Ce Ce O O Gd O O O Ce O O Gd O O Gd Gd O O Ce O O", "tags": "0110100111100100111001010110001111000011111110111000011100000000001110012211112111212112212221211212122112122121212112121221222211221111212221121111111111111111111111", "positions_angstrom": [[1.5, 6.109, 8.465], [2.163, 2.599, 12.209], [3.846, 9.347, 10.406], [9.453, 1.032, 5.138], [9.513, 9.364, 11.617], [4.208, 8.184, 6.143], [9.647, 2.476, 5.933], [7.895, 4.616, 16.0], [0.569, 8.924, 11.192], [3.944, 8.938, 14.523], [7.07, 4.006, 9.357], [3.072, 6.487, 8.332], [7.533, 4.379, 7.834], [9.523, 4.849, 12.357], [8.498, 3.562, 5.52], [2.8, 2.696, 7.457], [2.264, 1.88, 9.684], [0.633, 3.863, 10.473], [5.918, 5.024, 9.987], [9.347, 2.106, 7.496], [7.524, 4.675, 6.248], [9.766, 4.704, 10.754], [7.769, 8.031, 7.577], [3.266, 4.272, 10.438], [6.704, 9.218, 7.607], [0.183, 6.94, 8.836], [6.062, 7.86, 13.536], [3.265, 4.152, 5.373], [8.193, 6.123, 5.863], [9.105, 8.671, 5.337], [2.086, 3.165, 10.657], [4.502, 2.153, 11.385], [9.122, 0.651, 9.645], [6.094, 1.87, 11.168], [9.963, 10.041, 5.649], [0.976, 9.902, 5.13], [5.645, 8.907, 6.422], [2.952, 1.328, 8.322], [6.055, 0.273, 10.818], [3.155, 0.058, 12.54], [4.408, 5.41, 10.532], [5.419, 8.427, 14.962], [9.864, 0.412, 11.063], [3.474, 1.627, 12.522], [9.776, 6.048, 9.833], [2.338, 2.895, 5.9], [6.853, 2.278, 12.525], [3.758, 6.677, 9.766], [1.664, 5.225, 17.787], [3.351, 7.867, 7.496], [0.69, 3.065, 5.768], [9.98, 10.101, 7.272], [4.397, 5.188, 6.011], [5.022, 10.169, 9.694], [5.909, 9.039, 8.975], [4.679, 6.116, 11.96], [5.934, 4.643, 5.808], [2.359, 10.478, 5.745], [3.961, 5.355, 7.579], [3.424, 9.337, 5.323], [2.252, 0.192, 7.377], [2.692, 1.472, 5.15], [4.458, 0.77, 8.585], [8.807, 7.499, 6.47], [10.143, 7.243, 7.333], [4.354, 6.725, 5.396], [0.602, 8.199, 9.738], [8.393, 4.025, 10.254], [6.479, 2.547, 9.718], [9.003, 0.622, 8.053], [7.481, 0.161, 7.623], [6.379, 9.631, 15.534], [4.157, 5.05, 22.976], [5.307, 3.299, 23.401], [8.544, 8.737, 19.321], [3.046, 1.559, 15.673], [0.507, 7.012, 17.958], [8.601, 1.539, 19.179], [10.557, 3.309, 23.405], [2.138, 10.291, 19.726], [7.061, 3.321, 19.684], [1.674, 3.311, 19.713], [2.865, 3.307, 23.352], [2.773, 6.446, 14.682], [5.627, 5.051, 21.587], [10.004, 1.396, 17.537], [9.464, 6.672, 19.27], [5.626, 8.552, 21.584], [10.553, 10.308, 23.4], [5.985, 10.298, 17.793], [8.111, 10.306, 23.35], [8.153, 8.556, 21.393], [5.628, 1.554, 21.582], [6.997, 10.202, 19.655], [2.862, 10.304, 23.347], [7.19, 8.432, 17.75], [4.148, 3.416, 19.413], [2.906, 1.559, 21.392], [8.825, 1.418, 14.712], [2.904, 8.558, 21.388], [9.917, 9.25, 14.938], [5.304, 10.303, 23.397], [5.302, 6.801, 23.399], [7.332, 1.331, 17.624], [5.642, 6.974, 18.135], [1.492, 10.309, 21.874], [3.004, 1.647, 19.372], [8.155, 5.055, 21.395], [10.553, 6.805, 23.401], [7.512, 5.342, 17.44], [8.11, 6.809, 23.35], [6.879, 6.646, 19.727], [6.745, 3.303, 21.875], [10.34, 0.488, 15.792], [1.495, 3.309, 21.876], [4.174, 6.778, 19.509], [5.369, 7.147, 15.988], [8.157, 1.558, 21.394], [9.494, 3.513, 18.937], [8.114, 3.306, 23.352], [3.076, 5.062, 19.278], [4.154, 8.552, 22.973], [9.405, 8.556, 22.978], [8.271, 5.058, 19.373], [6.741, 6.803, 21.876], [9.408, 5.055, 22.979], [2.86, 6.808, 23.343], [4.16, 1.552, 22.976], [1.673, 6.919, 19.761], [3.983, 5.295, 15.56], [6.743, 10.304, 21.875], [0.376, 8.558, 21.588], [4.78, 0.991, 18.85], [9.524, 10.394, 19.685], [0.846, 2.208, 15.106], [2.261, 1.794, 17.53], [9.408, 1.558, 22.979], [2.962, 8.502, 19.244], [0.378, 1.562, 21.588], [2.906, 5.053, 21.39], [1.49, 6.807, 21.872], [2.058, 8.166, 17.456], [1.782, -0.061, 15.574], [0.376, 5.057, 21.586], [3.103, 3.573, 15.825], [3.701, 8.493, 12.308], [0.628, 3.336, 17.418], [4.599, 5.224, 17.567], [6.79, 3.447, 15.798], [6.488, 1.516, 14.694], [0.942, -0.01, 10.853], [1.476, 8.207, 12.327], [4.925, 1.219, 16.371], [9.889, 2.99, 13.689], [4.173, 1.873, 13.96], [7.813, 5.819, 14.865], [1.558, 8.218, 15.134], [4.653, 8.8, 18.16], [9.781, 8.68, 17.684], [8.58, 7.904, 15.925], [5.676, 2.999, 17.916], [9.39, 4.006, 15.876], [10.476, 6.746, 16.073], [6.602, 5.766, 13.012], [5.302, 4.816, 14.131], [9.711, 1.673, 12.026]]}, "run_times": ["melt and quench of 2 cells with the learned potential PET-MAD, 64 runs (166 atoms): 2,301 to 6,951 s each on 4 vCPUs (AMD EPYC, Intel Xeon).", "r²SCAN relaxation in VASP, 128 runs (166 atoms): 1,410 to 22,341 s each on 16 vCPUs (AMD EPYC, Intel Xeon).", "HSE06 single point in VASP, 4 runs (166 atoms): 1,555 to 2,785 s each on 16 vCPUs (AMD EPYC, Intel Xeon)."]}